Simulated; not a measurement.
{"formula": "LaNb2Fe9", "space_group": "R-3m", "property": "magnetic ground state among collinear orders", "method": {"name": "r²SCAN", "program": "dft", "known_error": "On metals of V to Ni other than oxides and halides in our tests, it told rightly whether a magnet has a net moment or is an antiferromagnet in 82 of 96, made strong magnets' net moments 14% too large on average, and gave moments to 13 of 22 that have no magnetic order. Its competing phases and elements may have used any of our builds. Put on one zero, their energies agreed within 0.13 meV per atom in nine of ten, but about one magnetic run in fifty ended in another state."}, "notes": ["The moments are spins alone, and a site's is that within a sphere whose radius is about 0.4 of its atom's shortest bond.", "A label such as Fe1 counts that element's sites, in the structure's order.", "Moments that are too large can reverse the polarisation's sign, as they do in iron.", "r²SCAN puts the magnetic metals Cr, Fe and Co too low in energy beside many of their compounds, so one that has been made can seem unstable, most of all where that element is among its competing phases.", "In our tests r²SCAN made most magnetic metals' net moments too large, a few by over half. A weak moment can be several times too large, and even a large one may not be real."], "caution": "Some of these results are doubtful; see the notes after them.", "structure": {"cell": {"a": 5.002, "c": 24.008}, "sites": [["La", "3a", 0, 0, 0], ["Nb", "6c", 0, 0, 0.145], ["Fe", "3b", 0, 0, 0.5], ["Fe", "6c", 0, 0, 0.333], ["Fe", "18h", 0.1656, 0.8344, 0.2462]], "relaxed_in": "r²SCAN", "starting_structure": "a guess, made by putting other elements into a known structure and scaling its cell"}, "values": {"magnetic_order": "ferrimagnetic", "kind_of_order_is_decided_in_this_method": true, "net_moment_μB_per_formula_unit": 18.67, "magnetisation_T": 1.25, "site_moments_μB": {"La": -0.28, "Nb": -0.89, "Fe1": 2.33, "Fe2": 2.73, "Fe3": 2.56}, "spin_polarisation_at_fermi_level_percent": -4, "list_of_orders": [{"order": "parallel spins on Fe1, Fe2 and Fe3 with Nb opposed", "energy_meV_per_magnetic_atom": 0}, {"order": "spins opposed in half of the Fe1–Fe3 pairs at 2.40 Å, none of the Fe3–Fe3 pairs at 2.49 Å, none of the Fe2–Fe3 pairs at 2.53 Å and none at 2.55 Å", "energy_meV_per_magnetic_atom": 26}, {"order": "spins opposed in none of the Fe1–Fe3 pairs at 2.40 Å, 2/3 of the Fe3–Fe3 pairs at 2.49 Å, 1/3 of the Fe2–Fe3 pairs at 2.53 Å and none at 2.55 Å", "energy_meV_per_magnetic_atom": 94}, {"order": "spins opposed in all of the Fe1–Fe3 pairs at 2.40 Å, none of the Fe3–Fe3 pairs at 2.49 Å, all of the Fe2–Fe3 pairs at 2.53 Å and all at 2.55 Å", "energy_meV_per_magnetic_atom": 319}]}, "ground_state": {"method": "r²SCAN", "program": "dft", "energy_above_hull_meV_per_atom": 85}, "notes_on_the_results": {"notes": ["By their coarse meshes of k-points, the list's energies can be several meV off.", "The polarisation is averaged over about 0.1 eV, and is negative since it favours the minority spin.", "This is the lowest state found from 22 collinear starts. The list's distances and energies, per Fe, are from rougher runs with fewer k-points, on the structure relaxed from parallel spins. With the two compared states relaxed and with the full k-points, the best other state whose large spins aren't parallel lies 21 meV per Fe higher. The list leaves out further states, from +107 up."]}}